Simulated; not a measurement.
{"formula": "MgGa2GeN4", "space_group": "I-42m", "property": "point defect", "of": {"defect": "Si on Ga's site"}, "method": {"name": "DD-RSH-CAM supercell at one k-point, with the atoms held where r²SCAN left them after a search in PBEsol, and corrected for its size", "program": "VASP 6.6.1, with our DFT code for the band gap and the permittivities, and pydefect 0.10.1 for the correction", "known_error": "Seventeen donors' levels were 0.19 eV from measured ones on average, but the six deeper than 0.1 eV were 0.4 off and the worst 1.7."}, "notes": ["Charges from +1 to −1 were calculated, in a supercell of 80 atoms whose images lie 9.9 Å apart. There, at one mean-value k-point, away from Γ, VASP relaxed ten defect structures with PBEsol, and then, with r²SCAN, the best at each charge that the defect held. A relaxation stops, often at its first step in the second functional, once it is predicted to gain under 4 meV more in the first or 8 meV in the second, and that gain is counted. One that runs out of steps may have up to 50 meV left. The size correction (after Kumagai and Oba) uses a static permittivity of 9.1 to 9.7 by axis.", "Only the nearest neighbours are listed, so longer bonds may be left out.", "A shallow level's depth isn't the hybrid's own, since the model takes its mass and permittivity from the study in r²SCAN.", "The remaining notes are on the crystal's structure and ground state.", "The gap in r²SCAN is typically 20 to 30% too narrow, by our tests."], "caution": "Some of these results are doubtful; see the notes after them.", "structure": {"cell": {"a": 4.574, "c": 8.815}, "sites": [["Mg", "2a", 0, 0, 0], ["Ga", "4d", 0, 0.5, 0.25], ["Ge", "2b", 0, 0, 0.5], ["N", "8i", 0.2319, 0.2319, 0.3742]], "relaxed_in": "r²SCAN", "starting_structure": "a calculated one from the Alexandria database"}, "values": {"host_band_gap_eV": 3.94, "stable_charges": [1, 0], "transition_levels": [{"charges": "+1/0", "above_valence_band_eV": 3.91, "below_conduction_band_eV": 0.03, "kind": "shallow donor"}]}, "ground_state": {"method": "r²SCAN", "program": "our DFT code", "energy_above_hull_meV_per_atom": 24, "magnetic_order": "none"}, "notes_on_the_results": {"notes": ["VASP then ran DD-RSH-CAM on two of the defect's structures and on the perfect cell, with the atoms held. Those are the states that were stable in r²SCAN or might become so, and the hybrid hasn't tested any other charge. The valence-band top is the perfect cell's highest level, moved by r²SCAN's step from its k-point to the true top, and the gap of 3.9 eV is DD-RSH-CAM's by our DFT code. DD-RSH-CAM's share of exact exchange falls from 100% at short range to 20% at long range, which is the inverse of the crystal's electronic permittivity, and is half way between at 0.3 Å.", "As the Fermi level rises through the gap, the defect's charge goes from +1 to 0. (+1/0) is shallow: no deeper state of its electron was found, and a hydrogen-like model with a calculated band mass of 0.21 free-electron masses binds it by roughly 0.034 eV. No negative state was found to be stable in the gap.", "Counting from the valence-band top, the study from r²SCAN's energies, in HSE06's gap of 3.4 eV, has (+1/0) shallow, about 0.034 eV from the conduction-band bottom by a hydrogen-like model.", "At a charge of +1, it has 4 N at 1.77 Å, where Ga had 4 N at 1.96 Å.", "In DD-RSH-CAM some of the charge is in a band at a charge of 0, so that state is left out.", "At a charge of −1 the extra electrons spread widely from each of the search's usual starting structures that settled in PBEsol, whose conduction band lies too low. So three distorted starting structures were relaxed again at a k-point where that band lies 1.00 eV higher. The lowest structure that kept those electrons localised was relaxed in r²SCAN at the usual k-point, but gave no such state there. A DX centre isn't ruled out.", "These further numbers aren't settled. A state at a charge of 0 isn't counted, since some of the charge is in a band. If it is counted, then by DD-RSH-CAM's own states, at +1 and 0, (+1/0) lies 0.41 eV inside the conduction band. The energy of so spread an electron depends on the cell. At its one k-point, the perfect crystal's lowest empty level lies 1.03 eV above the conduction-band bottom, and the electron gains up to 0.36 eV by exchange with itself."]}, "run_times": {"this_property": ["Our DFT code, r²SCAN DFPT permittivity and Born charges with their ground state (8 atoms, 147 k-points, further k-points of its own for the field's response): 25 s on 4 vCPUs (AMD EPYC).", "Our DFT code, RPA@r²SCAN dielectric matrix at one q-point with its ground state (8 atoms, 9 k-points, 828 empty bands, 150 eV screening cutoff): 22 s on 4 vCPUs (AMD EPYC).", "Our DFT code, DD-RSH-CAM single point (8 atoms, 5×5×5 k-mesh): 19 s on 16 vCPUs (AMD EPYC).", "Our DFT code, DD-RSH-CAM's screened stand-in single point with band energies (8 atoms, 5×5×5 k-mesh, bands at 1 k-point): 36 s on 16 vCPUs (AMD EPYC).", "Our DFT code, r²SCAN single point (8 atoms, 5×5×5 k-mesh): 6 s on 4 vCPUs (AMD EPYC).", "Our DFT code, HSE06 single point with band energies (8 atoms, 5×5×5 k-mesh, bands at 1 k-point): 22 s on 16 vCPUs (AMD EPYC).", "Our DFT code, r²SCAN single point with band energies (8 atoms, 245 k-points, bands at 4 k-points): 7 s on 4 vCPUs (AMD EPYC).", "Our DFT code, r²SCAN DFPT Γ-point phonons, permittivity and Born charges with their ground state (8 atoms, 147 k-points, further k-points of its own for the field's response): 18 s on 16 vCPUs (AMD EPYC).", "pydefect, finite-size charge corrections, 11 runs: 2 to 3 s each on 4 vCPUs (AMD EPYC), summing to 27 s.", "Its runs, timed or not, include those on the perfect crystal, and the semilocal search for the defect's structures."]}}